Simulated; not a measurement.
{"formula": "HfPdAu6", "space_group": "C2/m", "property": "band gap", "method": {"name": "HSE06, without phonons or spin–orbit coupling", "program": "dft", "known_error": "In our tests HSE06 closed several narrow gaps, of up to 0.3 eV, and an optical one of 0.75 eV. A zero can also be false where the real crystal has a lower symmetry."}, "values": {"band_gap_eV": 0.0, "band_gap_with_spin_orbit_eV": null}, "structure": {"cell": {"a": 9.087, "b": 4.139, "c": 8.402, "beta": 118.11}, "sites": [["Hf", "2a", 0, 0, 0], ["Pd", "2c", 0, 0, 0.5], ["Au", "4i", 0.2478, 0, 0.375], ["Au", "4i", 0.2489, 0, 0.8726], ["Au", "4i", 0.499, 0, 0.7506]], "relaxed_in": "r²SCAN", "starting_structure": "a calculated one from the Alexandria database"}, "ground_state": {"method": "r²SCAN", "program": "dft", "energy_above_hull_meV_per_atom": 44, "band_gap_eV": 0.0, "band_gap_with_spin_orbit_eV": 0.0, "magnetic_order": "none"}, "notes_on_the_results": {"notes": ["HSE06 with spin–orbit coupling wasn't run, since so plain a metal would have no gap with it either."]}, "run_times": {"this_property": ["HSE06 single point with band energies (8 atoms, 135 k-points, bands at 9 k-points): 52 s on 16 vCPUs (Intel Xeon)."]}}